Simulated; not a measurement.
{"formula": "K2In2SnSe6", "space_group": "C2/m", "property": "Bader charges", "method": {"name": "r²SCAN+rVV10, with Bader's analysis of the density", "program": "our DFT code", "known_error": "In our tests on over 100 crystals, our DFT code's and VASP's mean charges of an element differed by 0.01 e in the median, and by about 0.3 e at most, in perchlorates, where our DFT code's match a calculation with all the electrons."}, "notes": ["A Bader charge is not an oxidation state: in a salt it's usually smaller, and in an alloy it also counts how the atoms share the space.", "Our own script averages the atoms' charges, and gives any maximum of the density on a bond between two like atoms of a non-metal or metalloid to those atoms.", "The values leave out spin–orbit coupling.", "The remaining notes are on the crystal's structure and ground state.", "The gap in r²SCAN+rVV10 is typically 20 to 30% too narrow, by our tests."], "values": {"mean_charges_e": {"K": 0.81, "In": 1.27, "Sn": 1.42, "Se": -0.93}, "mean_basin_volumes_Å3": {"K": 22.4, "In": 16.7, "Sn": 16.7, "Se": 35.6}}, "structure": {"cell": {"a": 6.838, "b": 11.856, "c": 8.133, "beta": 106.77}, "sites": [["K", "4g", 0, 0.1679, 0], ["In", "4h", 0, 0.3306, 0.5], ["Sn", "2c", 0, 0, 0.5], ["Se", "4i", 0.2609, 0, 0.3058], ["Se", "8j", 0.2327, 0.1631, 0.6984]], "relaxed_in": "r²SCAN+rVV10", "starting_structure": "a calculated one from the Alexandria database"}, "ground_state": {"method": "r²SCAN+rVV10", "program": "our DFT code", "energy_above_hull_meV_per_atom": 26, "magnetic_order": "none"}, "notes_on_the_results": {"notes": ["The basins leave out 2% of the cell, where the density is under 0.001 electrons per bohr³."]}, "run_times": {"this_property": ["Our DFT code, r²SCAN+rVV10 single point with Bader charges (11 atoms, 180 k-points): 16 s on 16 vCPUs (Intel Xeon)."]}}